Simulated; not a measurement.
{"formula": "PaCo2Ir", "space_group": "P4/mmm", "property": "magnetic ground state among collinear orders", "method": {"name": "r²SCAN", "program": "dft", "known_error": "On compounds of Ce, Yb and the actinides in our tests, it told rightly whether a magnet has a net moment or is an antiferromagnet in 29 of 41, and gave moments to 30 of 43 that have no magnetic order. Its competing phases and elements may have used any of our builds. Put on one zero, their energies agreed within 0.13 meV per atom in nine of ten, but about one magnetic run in fifty ended in another state."}, "notes": ["The moments are spins alone, and a site's is that within a sphere whose radius is about 0.4 of its atom's shortest bond.", "The values with spin–orbit coupling rest on a further run, with no atom moved and the spins started along c. All the others leave it out.", "Moments that are too large can reverse the polarisation's sign, as they do in iron.", "Few compounds of Pa have been made, so a missing competing phase is likelier than usual.", "r²SCAN puts the magnetic metals Cr, Fe and Co too low in energy beside many of their compounds, so one that has been made can seem unstable, most of all where that element is among its competing phases.", "A partly filled 5f shell has several states in r²SCAN, and a calculation can end in one that is up to 0.1 eV per atom above the lowest, with another gap and another ranking of the magnetic orders. In our tests, r²SCAN's volumes for metals with moments on uranium, plutonium or americium ran from 6% too small to 15% too large.", "In our tests r²SCAN made most magnetic metals' net moments too large, a few by over half. A weak moment can be several times too large, and even a large one may not be real.", "DFT can miss strong correlation in the 5f bands of protactinium, so the real states at the Fermi level may be quite different."], "caution": "Some of these results are doubtful; see the notes after them.", "structure": {"cell": {"a": 3.935, "c": 3.861}, "sites": [["Pa", "1a", 0, 0, 0], ["Co", "2e", 0, 0.5, 0.5], ["Ir", "1c", 0.5, 0.5, 0]], "relaxed_in": "r²SCAN", "starting_structure": "a calculated one from the Open Quantum Materials Database"}, "values": {"magnetic_order": "ferromagnetic", "kind_of_order_is_decided_in_this_method": true, "net_moment_μB_per_formula_unit": 1.52, "magnetisation_T": 0.3, "site_moments_μB": {"Pa": -0.43, "Co": 1.11, "Ir": 0.14}, "spin_polarisation_at_fermi_level_percent": -69, "with_spin_orbit": {"sizes_of_spin_moments_μB": {"Pa": 0.4, "Co": 1.11}, "net_spin_moment_μB_per_formula_unit": 1.53}, "without_it_on_the_same_k_points": {"sizes_of_spin_moments_μB": {"Pa": 0.43, "Co": 1.11}, "net_spin_moment_μB_per_formula_unit": 1.51}, "list_of_orders": [{"order": "parallel spins", "energy_meV_per_magnetic_atom": 0}, {"order": "spins opposed in none of the Co–Co pairs at 2.78 Å, all at 3.86 Å and none at 3.94 Å (no moment on Pa)", "energy_meV_per_magnetic_atom": 64}, {"order": "spins opposed in half of the Co–Co pairs at 2.78 Å, none at 3.86 Å and half at 3.94 Å (0.1 μB on Pa and 0.8 μB on Co)", "energy_meV_per_magnetic_atom": 95}]}, "ground_state": {"method": "r²SCAN", "program": "dft", "energy_above_hull_meV_per_atom": 77}, "notes_on_the_results": {"notes": ["By their coarse meshes of k-points, the list's energies can be several meV off.", "The polarisation is averaged over about 0.1 eV, and is negative since it favours the minority spin.", "The moments on protactinium are the spins alone, without the orbital moment, which opposes the spin and is usually as large or larger. The real moments on protactinium, and their order, may be quite different, and in many such metals they vanish.", "The opposed moments on Pa are too small to count in the order's name, and over 0.5 μB they would make it ferrimagnetic.", "This is the lowest state found from nine collinear starts. The list's distances and energies, per Co, are from rougher runs with fewer k-points, on the structure relaxed from parallel spins. With the two compared states relaxed and with the full k-points, the best other state lies 63 meV per Co higher. The list leaves out further states, from +97 up."]}}